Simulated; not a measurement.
{"formula": "SrMg9Au2", "space_group": "I4_1/amd", "property": "plasma frequency and Fermi velocity", "method": {"name": "r²SCAN", "program": "The DFT code and BoltzTraP2 26.3.1", "known_error": "In our tests on 28 metals, its plasma frequencies missed the measured ones by 13% in the median and were mostly too high, most of all in the magnets Fe and FeSn, at 1.7 and 2.6 times the measured."}, "notes": ["BoltzTraP2 interpolated the bands from 714 irreducible k-points. The sums over the Fermi surface are at 300 K, without spin–orbit coupling. The plasma frequency is Drude's, unscreened. All electrons are taken to have one mean free path λ, which isn't calculated. Correlations that make electrons heavier are left out."], "structure": {"origin_choice": 2, "cell": {"a": 11.926, "c": 7.675}, "sites": [["Sr", "4a", 0, 0.75, 0.125], ["Mg", "4b", 0, 0.25, 0.375], ["Mg", "32i", 0.1233, 0.0503, 0.1923], ["Au", "8d", 0, 0, 0.5]], "relaxed_in": "r²SCAN", "starting_structure": "a calculated one from the Alexandria database"}, "values": {"plasma_frequency_eV": 3.45, "rms_fermi_velocity_1e5_m_per_s": 4.76, "resistivity_times_mean_free_path_1e-16_ohm_m2": 21.7, "lowest_plasma_frequency_eV": 2.5, "highest_plasma_frequency_eV": 3.83, "resistivity_times_mean_free_path_along_best_axis_1e-16_ohm_m2": 18.2, "resistivity_times_mean_free_path_along_worst_axis_1e-16_ohm_m2": 35.6}, "ground_state": {"method": "r²SCAN", "program": "dft", "energy_above_hull_meV_per_atom": 16, "magnetic_order": "none"}, "notes_on_the_results": {"notes": ["The plasma frequency is 3.83 eV in the ab plane and 2.50 along c, with a root mean square of 3.45. On their own k-mesh, these sums have 0.46 states per eV and atom at the Fermi level.", "The resistivity times λ is 18.2 × 10⁻¹⁶ Ω m² in the ab plane and 35.6 along c, with a harmonic mean of 21.7."]}, "run_times": {"this_property": ["r²SCAN single point with band energies, 9 runs (24 atoms, 96 k-points): from 17 s (bands at 26 k-points) to 2.5 min (bands at 714 k-points) on 16 vCPUs, summing to 8.7 min.", "BoltzTraP2, band interpolation and Boltzmann transport, 5 runs (24 atoms, 9 bands): from 2 s (26 irreducible k-points) to 6 s (714 irreducible k-points) on 4 vCPUs (Intel Xeon), summing to 20 s.", "Together these used 2.3 vCPU-hours."]}}